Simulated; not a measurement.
{"formula": "GeTa2O6", "space_group": "Cc", "property": "vacancy", "of": {"defect": "Ta vacancy", "charge": 0}, "method": {"name": "r²SCAN supercell, relaxed in a fixed cell", "program": "dft", "known_error": "In 25 pure metals the vacancy's energy was 0.3 eV from the measured one on average and up to 1.1 eV off, and five vacancies other than O's in compounds with a gap were 0.2 to 1.1 eV too low; no alloy or metallic compound was checked, and of magnetic compounds only two oxides, whose O vacancies were 0.3 and 0.9 eV too high."}, "notes": ["Only the neutral defect was calculated, though in a crystal with a gap a charged one may cost less.", "An element's sites are numbered in the order in which the structure lists them.", "The values leave out spin–orbit coupling.", "The remaining notes are on the crystal's structure and ground state.", "The gap in r²SCAN is typically 20 to 30% too narrow, by our tests."], "caution": "Some of these results are doubtful; see the notes after them.", "structure": {"cell": {"a": 16.9, "b": 4.856, "c": 5.547, "beta": 90.03}, "sites": [["Ge", "4a", 0, 0.1912, 0], ["Ta", "4a", 0.1637, 0.2474, 0.3718], ["Ta", "4a", 0.3268, 0.2544, 0.0341], ["O", "4a", 0.0618, 0.0775, 0.2991], ["O", "4a", 0.1348, 0.4578, 0.6354], ["O", "4a", 0.2103, 0.0627, 0.0495], ["O", "4a", 0.2738, 0.436, 0.3448], ["O", "4a", 0.3502, 0.044, 0.7607], ["O", "4a", 0.4235, 0.4244, 0.0804]], "relaxed_in": "r²SCAN", "starting_structure": "a guess, made by putting other elements into another crystal's structure, and relaxing or resizing it with learned potentials"}, "values": {"formation_energy_with_its_atom_put_in_its_element_eV": null, "element_as": null, "change_of_net_moment_muB": null}, "ground_state": {"method": "r²SCAN", "program": "dft", "energy_above_hull_meV_per_atom": 18, "magnetic_order": "none"}, "notes_on_the_results": {"notes": ["Those differ slightly, which adds to the error of any difference between the runs, and can by itself fail a check.", "Its energy isn't settled. With the atom put back, the supercell doesn't return to the crystal's state, but stays 1.60 eV above it. In a supercell of 72 atoms that repeats every 10.4 Å, the calculation gave 8.64 eV for the vacancy on Ta1, against bcc Ta (space group Im-3m). Relaxed again without the vacancy, the supercell stays 1.60 eV above the undistorted crystal, so the vacancy is set against the undistorted one, with only 0.05 eV taken off for that. The cell's net moment changed by 1.00 μB. A lone vacancy's energy in this crystal may be very different, so nothing here counts as a value. A learned potential (PET-OMat) gave DFT its first guess. Ten further starting structures for DFT, on one of the sites, had a new bond or two between the vacancy's anions, or one anion moved into the empty site. Those gave no clearly lower form."]}, "run_times": {"this_property": ["The learned potential PET-OMat, relaxations of a supercell with a vacancy (71 atoms, 2 defect positions): 2.6 min on 16 vCPUs (AMD EPYC).", "r²SCAN relaxation in a fixed cell, 27 runs (8 k-points): from 39 s (72 atoms, 9 steps) to 2.3 min (71 atoms, 26 steps) on 16 vCPUs (AMD EPYC), summing to 35 min.", "r²SCAN single point, 28 runs: from 30 s (71 atoms, 8 k-points, spin-polarised) to 1.8 min (71 atoms, 3×3×3 k-mesh, spin-polarised) on 16 vCPUs (AMD EPYC), summing to 18 min.", "r²SCAN single point, 2 runs (18 atoms): 12 s (32 k-points) and 29 s (108 k-points) on 4 vCPUs (AMD EPYC).", "r²SCAN single point (71 atoms, 8 k-points, spin-polarised): 1.9 min on 16 vCPUs (AMD EPYC).", "Together these used 15 vCPU-hours.", "Its runs, timed or not, include those on the perfect crystal, but not any shared ones behind its element's energy."]}}